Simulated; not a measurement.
{"formula": "SrZnAsF", "space_group": "P4/nmm", "property": "point defect", "of": {"defect": "C on As's site"}, "method": {"name": "r²SCAN supercell at one k-point, searched from several starting structures in PBEsol, corrected for its size, and set against HSE06's band edges", "program": "VASP 6.6.1, with our DFT code for the band edges and the permittivity, and pydefect 0.10.1 for the correction", "known_error": "Twenty-four acceptors' levels were 0.26 eV from measured ones on average, and mostly too deep, and localised holes were up to 0.8 eV too deep; formation energies were 0.5 eV off for Schottky and Frenkel pairs, nearly all in halides, and a like calculation of neutral oxygen vacancies was 0.8 eV off."}, "notes": ["Charges from +1 to −1 were calculated, in a supercell of 64 atoms whose images lie 11.6 Å apart. There, at one mean-value k-point, away from Γ, VASP relaxed seven defect structures with PBEsol, and then, with r²SCAN, the best at each charge that the defect held. A relaxation stops, often at its first step in the second functional, once it is predicted to gain under 4 meV more in the first or 8 meV in the second, and that gain is counted. One that runs out of steps may have up to 50 meV left. The size correction (after Kumagai and Oba) uses a static permittivity of 13.1 to 17.0 by axis.", "F₂ is taken as no richer than at 1000 K and 1 bar, and all else is at 0 K.", "Only the nearest neighbours are listed, so longer bonds may be left out."], "caution": "Some of these results are doubtful; see the notes after them.", "values": {"host_band_gap_eV": 1.5, "stable_charges": [0, -1], "further_charges_may_be_stable": true, "transition_levels": [{"charges": "0/-1", "above_valence_band_eV": 0.4, "below_conduction_band_eV": 1.1, "kind": "hole localised at the defect"}], "formation_energy_with_fermi_level_at_valence_band_top_eV": {"0": 3.02, "-1": 3.42}, "formation_energy_with_fermi_level_in_mid_gap_eV": 2.67, "growth_for_these_energies": {"favours_the_defect": "most", "chemical_potentials_from_elements_at_0_K_eV": {"C": 0.0, "As": -1.17}, "in_equilibrium_with": ["elemental C", "solid SrF₂ from the Materials Project", "solid Sr₄Zn₅₁ from the Materials Project", "solid Sr₂ZnAs₂ (structure by analogy)"]}, "unpaired_electrons": {"0": 1, "-1": 0}}, "structure": {"origin_choice": 2, "cell": {"a": 4.099, "c": 9.124}, "sites": [["Sr", "2c", 0.25, 0.25, 0.3468], ["Zn", "2a", 0.75, 0.25, 0], ["As", "2c", 0.25, 0.25, 0.8318], ["F", "2b", 0.75, 0.25, 0.5]], "relaxed_in": "r²SCAN", "starting_structure": "a calculated one from the Materials Project"}, "ground_state": {"method": "r²SCAN", "program": "our DFT code", "energy_above_hull_meV_per_atom": 0, "magnetic_order": "none"}, "notes_on_the_results": {"notes": ["Aligned by the mean electrostatic potential, HSE06's valence-band top lies 0.22 eV below r²SCAN's, and its conduction-band bottom 0.21 eV above r²SCAN's, whose gap is 1.07 eV with the supercell's settings. Unless it is said below, a deep level stays put while those edges move, so its depth changes by that edge's shift.", "At the level (0/−1) the hole is localised on a single C (one with 4 Sr and 4 Zn neighbours). Its energy is taken from the orbital that it empties, in the distorted cell with that orbital filled, since r²SCAN would spread it out, and moves with the valence-band top from r²SCAN to HSE06. In our tests holes that spread this far over their neighbours came out 0.2 to 0.3 eV too deep in a cell of the usual size. It isn't known whether the defect can turn positive, since no starting structure put a second hole into the first one's distortion.", "At a charge of −1, it has 4 Zn at 2.13 Å and 4 Sr at 3.38 Å, where As had 4 Zn at 2.56 Å and 4 Sr at 3.32 Å. At a charge of 0 the defect has the localised hole. 40% of its orbital is on one C. The C's 4 bonds to Zn, of 2.13 Å, shorten by 0.04 Å, and its 4 bonds to Sr, of 3.38 Å, lengthen by between 0.22 and 0.25 Å. The C moves 0.26 Å relative to those neighbours.", "The following capture's numbers are only for information, and aren't settled, since the carrier is loosely trapped, and in GaN such a one's emission came out 0.8 eV too low. At a charge of 0 the defect can capture an electron from the conduction-band bottom, which frees 1.10 eV. The atoms then move, by 2.5 amu^½ Å in mass-weighted distance, and give 0.43 eV to phonons, so the emission peaks at 0.68 eV. Of that relaxation, 0.14 eV is the correction for the cell's size, mostly for the ions' polarisation beyond it. The motion and its forces are only those within the cell. By the forces that set off that motion, the phonons' mean energy is 23 meV, and so the Huang–Rhys factor is 18. That makes the band 0.23 eV wide at half its height in the cold, and 0.36 eV at 300 K. The two states' parabolas cross 0.27 eV up, which is the classical barrier to capture without light. Any error in HSE06's gap passes into these energies.", "The remaining notes are on the crystal's structure and ground state.", "At its size, the gap in r²SCAN is typically 20 to 40% too narrow, by our tests, and can be under half the real one."]}, "run_times": {"this_property": ["Our DFT code, r²SCAN single point (8 atoms, 64 k-points): 6 s on 4 vCPUs (AMD EPYC).", "Our DFT code, HSE06 single point (8 atoms, 147 k-points): 24 s on 16 vCPUs (AMD EPYC).", "Our DFT code, r²SCAN single point with band energies (8 atoms, 128 k-points, bands at 4 k-points): 12 s on 4 vCPUs (Intel Xeon).", "Our DFT code, r²SCAN DFPT Γ-point phonons, permittivity and Born charges with their ground state (8 atoms, 144 k-points, 1,152-point k-mesh for the density and further k-points of its own for the field's response): 74 s on 16 vCPUs (AMD EPYC).", "pydefect, finite-size charge corrections, 9 runs: 2 to 3 s each on 4 vCPUs (Intel Xeon), summing to 20 s.", "Its runs, timed or not, include those on the perfect crystal, and any on an element, but not those behind its hull of competing phases."]}}